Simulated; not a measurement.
{"formula": "Mn2PdCuSb2", "space_group": "R3m", "property": "plasma frequency and Fermi velocity", "method": {"name": "r²SCAN", "program": "The DFT code and BoltzTraP2 26.3.1", "known_error": "In our tests on 28 metals, its plasma frequencies missed the measured ones by 13% in the median and were mostly too high, most of all in the magnets Fe and FeSn, at 1.7 and 2.6 times the measured."}, "notes": ["BoltzTraP2 interpolated the bands from 208 irreducible k-points. The sums over the Fermi surface are at 300 K, without spin–orbit coupling. The plasma frequency is Drude's, unscreened. All electrons are taken to have one mean free path λ, which isn't calculated. Correlations that make electrons heavier are left out.", "These are the figures of the magnetic order that is given, and can change much with that order.", "The remaining notes are on the crystal's structure and ground state.", "r²SCAN can give a metal moments that are too large, or that the real one lacks, and can choose the wrong order.", "r²SCAN's large moments on Mn made several metals' volumes over 5% too large in our tests."], "structure": {"cell": {"a": 4.346, "c": 21.388}, "sites": [["Mn", "3a", 0, 0, 0], ["Mn", "3a", 0, 0, 0.5], ["Pd", "3a", 0, 0, 0.6249], ["Cu", "3a", 0, 0, 0.1248], ["Sb", "3a", 0, 0, 0.2474], ["Sb", "3a", 0, 0, 0.7513]], "relaxed_in": "r²SCAN", "starting_structure": "a calculated one from the Alexandria database"}, "values": {"plasma_frequency_eV": 4.46, "rms_fermi_velocity_1e5_m_per_s": 8.8, "resistivity_times_mean_free_path_1e-16_ohm_m2": 22.7, "lowest_plasma_frequency_eV": 4.4, "highest_plasma_frequency_eV": 4.48, "resistivity_times_mean_free_path_along_best_axis_1e-16_ohm_m2": 22.0, "resistivity_times_mean_free_path_along_worst_axis_1e-16_ohm_m2": 24.3, "spin_polarisation_of_current_percent": 94}, "ground_state": {"method": "r²SCAN", "program": "dft", "energy_above_hull_meV_per_atom": 3, "magnetic_order": "ferromagnetic"}, "notes_on_the_results": {"notes": ["The plasma frequency is 4.48 eV in the ab plane and 4.40 along c, with a root mean square of 4.46.", "The resistivity times λ is 22.0 × 10⁻¹⁶ Ω m² in the ab plane and 24.3 along c, with a harmonic mean of 22.7.", "The mean plasma frequency is 4.39 eV for the majority spin and 0.76 eV for the minority spin, which add in squares. In these sums the two spins have 0.16 and 0.03 states per eV and atom, with root-mean-square velocities of 9.35 and 4.02 × 10⁵ m/s. With one relaxation time, the current's spin polarisation is 94%, in favour of the majority spin."]}, "run_times": {"this_property": ["r²SCAN single point with band energies, 3 runs (6 atoms, 864 k-points, spin-polarised): from 13 s (bands at 88 k-points) to 52 s (bands at 208 k-points) on 16 vCPUs, summing to 89 s.", "BoltzTraP2, band interpolation and Boltzmann transport, 2 runs (6 atoms, 9 bands): 15 s (88 irreducible k-points) and 15 s (208 irreducible k-points) on 4 vCPUs (AMD EPYC).", "Together these used 26 vCPU-minutes."]}}